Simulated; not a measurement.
{"formula": "Fe2Co", "space_group": "Cmcm", "property": "optical response and colour of a metal", "method": {"name": "r²SCAN", "program": "dft", "known_error": "In our tests on 21 metals, its reflectance near 633 nm missed the measured one by 4 percentage points in the median, but by 19 to 28 in copper, TiN and AuAl₂, and in an earlier test by 38 in VN."}, "notes": ["The spectrum is that of independent particles, without local fields or spin–orbit coupling. The free electrons' damping isn't calculated, but taken as 0.1 eV. The transitions between bands are smeared by 0.1 eV, and their lifetimes, which would smooth peaks and dips, are left out.", "A reflectance is a flat surface's at normal incidence, and the colour is that of its mirror reflection in daylight. They and ε are means over polarisations. The film is free-standing and has that mean ε, and the sunlight is AM1.5G. The sphere is far smaller than the wavelength, and a value for a range is a mean over photon energy. The dip is the lowest clear local minimum from 390 to 750 nm, and its place is only rough.", "These are the figures of the magnetic order that is given, and can change much with that order. The plasma energy and colour can be far off if the moments are false.", "The lowest plasmon is taken as the first energy at which ε₁ rises through zero with an ε₂ under 2, or under 5 if that zero is sharp. The strongest peak of energy loss can lie far higher.", "The remaining notes are on the crystal's structure and ground state.", "r²SCAN can give a metal moments that are too large, or that the real one lacks, and can choose the wrong order."], "values": {"unscreened_plasma_energy_of_free_electrons_eV": 6.53, "least_unscreened_plasma_energy_over_polarisations_eV": 6.35, "polarisation_of_plasmon_and_onset": "none, as they are those of the mean ε", "lowest_plasmon_eV": 6.94, "interband_onset_eV": null, "reflectance_percent": {"450 nm": 50, "550 nm": 52, "633 nm": 54, "650 nm": 54}, "permittivity_at_633_nm": {"ε1": -1.1, "ε2": 19}, "dip_in_reflectance": {"wavelength_nm": 440, "reflectance_percent": 50}, "interband_ε2": {"0.5 eV": 25, "0.75 eV": 24, "1 eV": 22, "1.25 eV": 21, "1.5 eV": 19, "2 eV": 18, "3 eV": 18, "5 eV": 5.1}, "plasmonic_quality_−ε1/ε2_at_633_nm": 0.06, "colour_CIELAB": {"L*": 77, "a*": 0, "b*": 2, "C*": 2}, "sunlight_absorbed_by_an_opaque_piece_percent": 38, "daylight_through_a_10_nm_film_percent": 24, "width_of_hyperbolic_range_eV": 0.0, "absorption_of_a_small_sphere_in_water_um2_per_um3": {"400 to 700 nm": 14, "700 to 1350 nm": 5.9}, "mean_interband_ε2_from_800_to_2500_nm": 22}, "structure": {"cell": {"a": 2.832, "b": 12.143, "c": 4.01}, "sites": [["Fe", "4c", 0, 0.0824, 0.25], ["Fe", "4c", 0, 0.753, 0.25], ["Co", "4c", 0, 0.4173, 0.25]], "relaxed_in": "r²SCAN", "starting_structure": "a calculated one from the Alexandria database"}, "ground_state": {"method": "r²SCAN", "program": "dft", "energy_above_hull_meV_per_atom": 0, "magnetic_order": "ferromagnetic"}, "notes_on_the_results": {"notes": ["The free electrons' plasma energy is 6.53 eV (6.6 along a, 6.3 along b and 6.7 along c). The mean ε₁ first rises through zero at 2.17 eV, but with an ε₂ of 18 that is too damped to count as a plasmon. The lowest zero that is sharp, or has little loss, is the plasmon at 6.94 eV. By axis, the lowest plasmons are: 6.96 eV (a zero at 2.01 eV is too damped) along a, 6.91 eV (a zero at 2.24 eV is too damped) along b and 6.95 eV (a zero at 2.24 eV is too damped) along c.", "Up to 8 eV, the mean ε₂ of the transitions between bands has a local peak of 6.6 at 7.6 eV. It is already over 1 at 0.3 eV, the lowest energy that is looked at, so no onset is given. A clear window, in which it stays under 1 just above the plasmon, is looked for only where the plasmon lies under 5 eV.", "At 633 nm, depending on the polarisation, it reflects 53% along a, 54% along b and 55% along c, a contrast of 2 points.", "The absorption of a small sphere of it in water has no strong, clear peak between 0.5 and 5 eV, but rises to 94 μm² per μm³ by 5 eV. The sphere's plasmon needs ε₁ near −3.5 and a small ε₂.", "From 2.95 eV to 3.30 eV, ε₁ is negative for one polarisation and positive for another, and that is the widest of several such stretches. But to count as hyperbolic it has to be larger in size than ε₂ in both, and no such range is 0.05 eV wide. Within that stretch it comes nearest at 3.11 eV, where ε is −1.3 + 18i along a, 1.5 + 20i along b and 0.41 + 19i along c."]}, "run_times": {"this_property": ["r²SCAN single point with independent-particle optics (6 atoms, 1,296 k-points, 112 bands, k·p interpolation between the k-points, spin-polarised): 3.9 min on 4 vCPUs (AMD EPYC)."]}}